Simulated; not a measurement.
{"step": "MoCp(CO)2(NO)* → Mo(CO)2(NO)* + (Cp)*", "covered_by": "H*, 20 in the cell, or 11.4 a nm²", "abbreviations": {"Cp": "cyclopentadienyl, C5H5"}, "face": "Mo(110)", "about": "Part of a network of reactions for the thermal atomic layer deposition of Mo on itself. The slab was cut from the crystal at rev-vdW-DF2's lattice (a = 3.149 Å), and is 6.7 Å thick, with its lowest 50% of atoms held. In rev-vdW-DF2's tests of this slab with Cl, CO and an adatom, a finer k-mesh than the energies' moved an energy of adsorption by up to 0.03 eV (1.5%), a wider cell (where the site was the same) by 0.02 eV (0.8%), and more held layers by 0.02 eV (0.9%), where the percentages are of those energies' mean size. ", "method": "Plane-wave PAW DFT in our DFT code. rev-vdW-DF2 made the structures and vibrations, from starts that learned potentials proposed, and r²SCAN+rVV10, optB88-vdW and RPBE are single points on those structures. optB88-vdW is close kin to rev-vdW-DF2, so their agreement shows little. RPBE has no dispersion, so it binds large fragments too weakly, to the slab and to each other. A star marks what is adsorbed. Energies are electronic, with no zero-point energy unless they say so. PET-MAD ran with D3 dispersion. The slab is Mo100, with its lowest 50 atoms held, in a cell of 1.75 nm² by 25 Å, with a dipole correction. Its k-mesh is 2×2 shifted for structures and 3×3 for energies, which are extrapolated from a Gaussian smearing of 0.2 eV. Each energy had a search for lower electronic states. rev-vdW-DF2's also tested for a magnet, and the other methods have spin only where it found one. In a bond or a structure the slab's atoms are marked (s) and the layer's (l), and z is from the slab's highest atom under the layer alone. Atoms count as bonded within 1.22 times the sum of their covalent radii plus 0.1 Å, and hollows of different stacking aren't told apart. Wavenumbers are with the slab held still, so by the reduced mass the stretch of a bond to one of its atoms is too low, by up to about half where that atom is much the lighter. The layer is held still too, so the stretch of a heavy atom's bond to one of its light atoms can be several times too low. The layer's copies are spectators, and whatever the equation names is added to them. Every structure has that same count, which stay whole on the slab but are arranged anew, and its energy is taken against the layer alone, as its own search arranged it, which needn't be the lowest way. What is added can squeeze the spectators into the rest of a small cell, which can cost more than on a wide face at this coverage. Only a metal atom that is added, bare or in a complex, may bond to spectators, and not if one of its ligands is their like. Any other bond to one counts as another species, and so as another step. Whether such a layer would form, or last at a process's temperature, isn't tested here. Each reactant and product is at its lowest found, in a cell of its own with the whole layer. But MoCp(CO)2(NO)* was sought by landing the free molecule, so a lower form may lie behind a barrier. A path may pass through such a form, and the values still count from the given one.", "the_layer_alone_in_rev-vdW-DF2": {"copies_by_their_bonds": {"H to 3 Mo": 20}}, "search": "The learned potential PET-MAD began 64 scans, tried tops in 96 further arrangements of the spectators, and refined the lowest. DFT tried 1 of its lowest paths, and a lower one may exist. Moves between sites, of the spectators too, are taken to be faster than the step.", "known_errors": ["Against 15 barriers of small molecules on Ru, Rh, Ir and NiAl, derived from measurements (three are those of functionals that match molecular beams, one of them RPBE), the mean absolute error was 0.41 eV (46% of the mean size) in rev-vdW-DF2, 0.50 (55%) in r²SCAN+rVV10, 0.35 (39%) in optB88-vdW and 0.16 (18%) in RPBE. On average rev-vdW-DF2 put the 7 from the gas 0.56 eV (77%) too low, the 5 splittings on the surface 0.29 eV (31%) too low and the 3 recombinations 0.28 eV (22%) too high. In rev-vdW-DF2, 29 differences between them of over 0.2 eV (0.87 on average) were 58% off, and 86% had the right sign. So rev-vdW-DF2 missed our pass mark (0.2 eV and 25%, with differences under 50% off and 85% right in sign). RPBE met it. Trends between faces are barely tested. No measured case had a halogen, a precursor or a large ligand, or was on Mo or a silicide.", "In all 26 whole reactions that were checked against tabulated enthalpies (of metal halides, carbonyls and RuO₄), all four methods put the way from the gaseous precursor to the film too far uphill, by a mean 1.6 to 1.9 eV a molecule (47% to 57% of the mean size). Their spread doesn't show this error, and how it's shared among the steps is unknown.", "That check is of clean faces. Among spectators only two values were checked, water's binding among O on Ru and CO's barrier to burning among O on Rh (with 0.44 of a layer, against the measured 0.5), and the mean absolute error was 0.18 eV (20% of the mean size) in rev-vdW-DF2, 0.33 (37%) in r²SCAN+rVV10, 0.18 (21%) in optB88-vdW and 0.27 (30%) in RPBE. These are too few for a pass.", "A lower arrangement may exist. A fragment that is no step's reactant has seldom had such a start.", "Of 161 random states and tops on covered faces, a search twice as long from another seed found one lower by over 0.1 eV for 29 (18%), by 1.12 eV at most, and only a higher one for 25. It found one for 1 of the 2 that had none.", "In 14 random cases with no spin in the narrower cells, VASP's r²SCAN+rVV10 gave the saddles' heights over their two ends within 0.008 eV of this program's on average (1.0% of their mean size), and 0.04 eV at worst."], "outcome": "The top is a saddle that was converged on DFT's forces, with a negative curvature along its mode. DFT relaxations from its two sides gave the structures before and after it. Those could stop at 0.05 eV/Å, so either may be a shelf and no true minimum. It's the highest point of a path of several stages, not all of which DFT followed.", "top_above_the_reactants_eV": {"covered": {"rev-vdW-DF2": 4.31, "r²SCAN+rVV10": 4.64, "optB88-vdW": 4.29, "RPBE": 4.46, "range": "0.35 eV, 8% of their mean size (0.35 eV without RPBE)"}}, "top_above_the_free_molecule_eV": {"covered": {"rev-vdW-DF2": -1.02, "r²SCAN+rVV10": -1.36, "optB88-vdW": -0.82, "RPBE": 1.88, "range": "3.24 eV, 255% of their mean size (0.54 eV without RPBE)", "signs": "differ, but only by RPBE's"}}, "entrance": "PET-MAD pressed the molecule through the layer onto the slab and lifted it off in several ways, and DFT relaxed only the highest point of the lowest one or two, with the height of its centre held and springs that keep its bonds from stretching far, which can raise it. A point whose layer then moved by over 0.8 Å is passed over, so the easiest way in may be lower. It lay 3.2 Å from the slab, and at -0.35 eV against the free molecule in rev-vdW-DF2. So no clear barrier over the gas was seen, but the potential may hide one further in.", "rates": {"about": "By transition-state theory, at kT/h over the highest in free energy of the top and the two sides, with no tunnelling, diffusion or count of equivalent paths. Where two fragments meet, a constant is per site, and is to be multiplied by both coverages. The adsorbate's atoms vibrate harmonically on a rigid slab, with imaginary modes and those under 50 cm⁻¹ raised to that, which understates the entropy of what is loosely bound. They leave out the layer's own vibrations and the entropy of its arrangements. The products apart have no energy here, so no rise to them is counted.", "°C": [200, 300, 400], "forward": {"rev-vdW-DF2_zero_point_change_to_the_top_eV": -0.13, "rev-vdW-DF2_prefactor_over_the_top_at_300_°C_per_s": "1.4e+13", "log10_rate_constant_per_s": {"rev-vdW-DF2": [-31.6, -23.7, -18.1], "r²SCAN+rVV10": [-35.1, -26.6, -20.6], "optB88-vdW": [-31.3, -23.5, -17.9], "RPBE": [-33.2, -25.0, -19.3], "range": [3.8, 3.1, 2.7], "range_without_RPBE": [3.8, 3.1, 2.7]}}, "from_the_gas": {"about": "Of an ideal gas that is trapped at every collision, and then either leaves or takes this step, on 15 sites a nm². It assumes a free way to where the path begins, which may be a ready hole in the layer, so the real chance may be orders of magnitude lower.", "collisions_per_site_and_s_at_10_Pa": [5100.0, 4700.0, 4300.0], "log10_chance_per_collision_if_the_way_in_is_free": {"rev-vdW-DF2": [0.0, 0.0, -0.1], "r²SCAN+rVV10": [0.0, 0.0, 0.0], "optB88-vdW": [0.0, -0.2, -0.9], "RPBE": [-26.7, -23.4, -21.0], "range": [26.7, 23.4, 21.0], "range_without_RPBE": [0.0, 0.2, 0.9]}}}, "in_rev-vdW-DF2": {"apart": {"MoCp(CO)2(NO)*": "Mo to 3 Mo; C to 3 Mo (×2); O to 2 Mo (×2); O to 1 Mo; N to 3 Mo"}, "along_the_path": {"before": {"eV_against_the_top_on_the_structures_mesh": -0.6, "parting_Mo1–C4_Å": 2.42, "bonded": "Mo to 3 Mo; C to 3 Mo (×2); H to 1 Mo; C to 1 Mo; C to 4 Mo; O to 2 Mo; N to 3 Mo; O to 1 Mo"}, "top": {"eV_against_the_top_on_the_structures_mesh": 0.0, "parting_Mo1–C4_Å": 3.52, "bonded": "Mo to 3 Mo; C to 2 Mo; H to 1 Mo; C to 3 Mo (×2); O to 2 Mo; N to 3 Mo; O to 1 Mo"}, "after": {"eV_against_the_top_on_the_structures_mesh": -0.65, "parting_Mo1–C4_Å": 4.57, "bonded": "Mo to 3 Mo; C to 2 Mo; C to 1 Mo (×2); C to 3 Mo (×2); O to 2 Mo; N to 3 Mo; O to 1 Mo"}}, "at_the_top": {"bonds_to_the_slab_Å": {"Mo1–Mo(s)": [2.66, 2.69, 2.88], "C2–Mo(s)": [2.42, 2.51], "H3–Mo(s)": [2.14], "C12–Mo(s)": [2.15, 2.25, 2.34], "O13–Mo(s)": [2.14, 2.32], "C14–Mo(s)": [2.07, 2.35, 2.42], "N16–Mo(s)": [2.06, 2.28, 2.38], "O17–Mo(s)": [2.14]}, "own_bonds_Å": {"C2–C4": 1.46, "C4–C6": 1.39, "C6–C8": 1.42, "C2–C10": 1.47, "C8–C10": 1.39, "Mo1–C12": 2.01, "C12–O13": 1.36, "Mo1–C14": 2.07, "Mo1–O15": 2.02, "C14–O15": 1.33, "Mo1–N16": 1.98, "N16–O17": 1.34}, "bader_charge_e": -2.95, "bader_charges_e": {"Mo1": 1.21, "C2": -0.32, "C4": -0.08, "C6": -0.01, "C8": -0.03, "C10": -0.09, "C12": -0.29, "O13": -1.05, "C14": -0.14, "O15": -1.03, "N16": -0.7, "O17": -0.57}, "work_function_eV": {"the_layer_alone": 4.84, "with_it": 4.65}, "wavenumbers_cm-1": "64i 72 106 116 124 132 143 153 184 205 221 226 282 303 308 320 348 366 372 429 454 541 548 567 577 629 677 699 795 797 822 880 907 931 1008 1008 1052 1056 1063 1104 1154 1174 1273 1349 1395 1464 2707 3086 3116 3132 3141", "to_the_nearest_spectators_Å": ["H3–H(l) 2.04", "H11–H(l) 2.07", "H3–H(l) 2.22"]}}, "notes": ["On the clean face, the reactants are still whole on both sides of the saddle, so it only changes how they're bound."], "doubts": ["Some of these results are doubtful; see the notes after them."], "notes_on_the_results": {"doubts": ["In rev-vdW-DF2 2 of 4 starts of MoCp(CO)2(NO)* didn't stay as they were. The lowest of those became MoCpN(CO)2* + O*, 3.44 eV below the given state, which may be short-lived.", "In rev-vdW-DF2 2 of 4 starts of MoCp(CO)2(NO)* on the clean face didn't stay as they were. The lowest of those became MoCpN(CO)2* + O*, 3.82 eV below the given state, which may be short-lived.", "On PET-MAD 39 of 112 starts of MoCp(CO)2(NO)* on the clean face broke up, so it may split as it lands. Its state is only the lowest that stayed whole."]}, "run_times": ["a search for a fragment's layers with the learned potential PET-MAD (142 atoms): 2,122 s on 16 vCPUs (AMD EPYC).", "anneals by molecular dynamics, and relaxations with a learned potential, and not DFT (120 atoms): 104 s on one shared H100.", "relaxations with a learned potential, and not DFT (120 atoms): 1 s on one shared H100.", "rev-vdW-DF2 relaxation of a slab in our DFT code, 4 runs (120 atoms): 72 to 83 s each on 16 vCPUs (AMD EPYC).", "rev-vdW-DF2 single point on a slab in our DFT code, with a search for lower electronic states, 3 runs (120 atoms): 46 to 412 s each on 16 vCPUs (AMD EPYC).", "a search for a fragment's poses with the learned potential PET-MAD (117 atoms): 1,291 s on 16 vCPUs (AMD EPYC).", "a search for a step's saddles with the learned potential PET-MAD, 2 runs (117 to 137 atoms): 3,010 to 8,305 s each on 16 vCPUs (AMD EPYC).", "a search for a fragment's poses among spectators with the learned potential PET-MAD (137 atoms): 1,432 s on 16 vCPUs (AMD EPYC).", "rev-vdW-DF2 search for a saddle and its ends in our DFT code, with the learned potential PET-MAD choosing the steps (137 atoms): 2,282 s on 16 vCPUs (AMD EPYC).", "r²SCAN+rVV10 single point on a slab in our DFT code, with a search for lower electronic states, 2 runs (120 to 137 atoms): 276 to 354 s each on 16 vCPUs (AMD EPYC).", "optB88-vdW single point on a slab in our DFT code, with a search for lower electronic states, 2 runs (120 to 137 atoms): 72 to 131 s each on 16 vCPUs (AMD EPYC).", "RPBE single point on a slab in our DFT code, with a search for lower electronic states, 2 runs (120 to 137 atoms): 81 to 90 s each on 16 vCPUs (AMD EPYC).", "a run of our DFT code that needed more memory (137 atoms): 1,229 s on 16 vCPUs (Intel Xeon).", "rev-vdW-DF2 single point on a slab in our DFT code, with a search for lower electronic states (137 atoms): 722 s on 32 vCPUs (AMD EPYC).", "rev-vdW-DF2 force constants of an adsorbate by finite differences in our DFT code, 3 runs (137 atoms): 2,165 to 5,451 s each on 16 vCPUs (Intel Xeon)."]}